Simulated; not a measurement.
{"formula": "CsSrVSe4", "space_group": "P2_1/m", "property": "orbital make-up of the electronic states", "method": {"name": "r²SCAN+rVV10, with Löwdin's projections of the states", "program": "our DFT code", "known_error": "In our tests on 61 crystals, our DFT code and VASP agreed within 0.05 eV on a centre and 1 point on a share nine times in ten, but another choice of orbitals often changes a share by 10 to 60% of itself, and typically moves a centre by 0.1 eV, or by 0.3 for an early metal's d and 0.7 for a metal's p."}, "notes": ["Our DFT code projects the states on free atoms' orbitals, made orthogonal by Löwdin's method, and our own script averages over energy, so counts and shares are approximate.", "A shell's centre is the mean energy of the middle 80% of its filled states, over all its element's atoms, and its marks are the means around their 10% and 90% points. Its count includes its share of the bonds, so a formally empty shell has one too.", "Energies are from the valence-band top, and states are counted down to −17 eV. A shell may have gaps between its marks, so its centre is a mean and needn't be a level. Weight in a distant band can pull a mark far out, and the centre too.", "The shares of the highest filled and the lowest empty state are means over any states that are degenerate with them. Those within 0.3 eV can differ, since a flatter band nearby can outweigh that state.", "The rest of the states lies in shells that aren't named, such as most elements' outer s, or in no orbital, as between the atoms. Most metals' empty p shells aren't projected on, so their neighbours' counts and shares take in part of that weight.", "The empty d shell of Sr is projected on for the shares, and not for the counts.", "The empty d shell of Cs isn't projected on, so the other atoms' shares take in part of that weight.", "The d shell of Sr is wide enough to take in part of the neighbours' states, so its weight in the filled states can be too high.", "These states are calculated without spin–orbit coupling, which would split Cs 5p and Se 4p.", "The remaining notes are on the crystal's structure and ground state.", "The gap in r²SCAN+rVV10 is typically 20 to 30% too narrow, by our tests."], "values": {"filled_shells": {"Cs 5p": {"electrons_per_atom": 6.0, "centre_eV": -7.84, "lower_mark_eV": -7.9, "upper_mark_eV": -7.8}, "V 3d": {"electrons_per_atom": 3.8, "centre_eV": -2.26, "lower_mark_eV": null, "upper_mark_eV": -1.7}, "Se 4p": {"electrons_per_atom": 4.8, "centre_eV": -1.9, "lower_mark_eV": -3.1, "upper_mark_eV": -0.6}}, "shares_within_0.3_eV_of_the_valence_band_top_percent": {"Se 4p": 94, "Sr 4d": 3, "V 3d": 2, "the rest": 2}, "shares_within_0.3_eV_of_the_conduction_band_bottom_percent": {"V 3d": 70, "Se 4p": 22, "Sr 4d": 3, "the rest": 5}, "shares_of_the_highest_filled_state_percent": {"Se 4p": 95, "Sr 4d": 2, "V 3d": 2, "the rest": 1}, "shares_of_the_lowest_empty_state_percent": {"V 3d": 76, "Se 4p": 15, "Sr 4d": 3, "the rest": 6}}, "structure": {"cell": {"a": 6.677, "b": 7.067, "c": 9.96, "beta": 110.24}, "sites": [["Cs", "2e", 0.1964, 0.25, 0.42], ["Sr", "2e", 0.2799, 0.25, 0.9661], ["V", "2e", 0.6824, 0.25, 0.8113], ["Se", "2e", 0.8723, 0.25, 0.0493], ["Se", "2e", 0.893, 0.25, 0.676], ["Se", "4f", 0.4625, 0.5058, 0.7616]], "relaxed_in": "r²SCAN+rVV10", "starting_structure": "a calculated one from the Alexandria database"}, "ground_state": {"method": "r²SCAN+rVV10", "program": "our DFT code", "energy_above_hull_meV_per_atom": 0, "magnetic_order": "none"}, "notes_on_the_results": {"notes": ["Part of V 3d lies far down, among the s bands, which pull its lower mark down to −4.6 eV, so that isn't given as a value.", "The highest energy at which Cs 5p holds most of the states is −7.71 eV, and the next band begins 4.10 eV above that."]}, "run_times": {"this_property": ["Our DFT code, r²SCAN+rVV10 single point with density of states, 2 runs (14 atoms, 48 k-points, 432-point k-mesh for the density of states): 73 to 85 s each on 16 vCPUs (Intel Xeon).", "Of these, the runs added for the analysis of the shells (methods run: r²SCAN+rVV10) used 19 vCPU-minutes.", "Of these, the runs added for the analysis of the band edges (methods run: r²SCAN+rVV10) used 23 vCPU-minutes.", "A calculation may also rest on runs that weren't added for it."]}}